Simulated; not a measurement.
{"formula": "MgIn2S4", "space_group": "Fd-3m", "property": "Seebeck coefficient against doping and temperature", "of": {"carriers": "electrons"}, "method": {"name": "Boltzmann equation at a constant relaxation time, on HSE06's bands with spin–orbit coupling, as our own script fitted them to its levels and r²SCAN's", "program": "The DFT code and BoltzTraP2 26.3.1"}, "notes": ["BoltzTraP2 interpolated the bands from 100 k-points that symmetry leaves distinct, and misses further points near the edges by about 2 meV.", "Each mass is that of one parabolic band with as many electrons and the same conductivity or Seebeck coefficient.", "While one sign of carrier conducts, the coefficient depends on how the relaxation time changes with energy, and not on its length. The second set of values has scattering in proportion to the density of states, which in doped crystals missed measurements by more, nearly always falling short, and sometimes had the wrong sign.", "The highest power factor is sought among the dopings of 10¹⁷ to 10²¹ per cm³ that give the coefficient the carriers' own sign, and leave the Fermi level within 0.5 eV of the gap.", "Doping only moves the Fermi level in the static crystal's bands, which is crude at 10²¹ per cm³. Phonon drag and polarons are left out, and whether the crystal can be so doped or so heated isn't calculated.", "The remaining notes are on the crystal's structure and ground state.", "The gap in r²SCAN is typically 20 to 30% too narrow, by our tests."], "caution": "Some of these results are doubtful; see the notes after them.", "structure": {"origin_choice": 2, "cell": {"a": 10.8}, "sites": [["Mg", "8a", 0.125, 0.125, 0.125], ["In", "16d", 0.5, 0.5, 0.5], ["S", "32e", 0.257, 0.257, 0.257]], "relaxed_in": "r²SCAN", "starting_structure": "a calculated one from the Materials Project"}, "values": {"net_doping_per_cm3": [1e+18, 1e+19, 1e+20, 1e+21], "seebeck_coefficient_microvolt_per_K": {"300 K": [-467, -273, -105, -28], "600 K": [-560, -362, -177, -55], "900 K": [-616, -418, -227, -80]}, "seebeck_coefficient_with_scattering_by_density_of_states_microvolt_per_K": {"300 K": [-406, -219, -74, -15], "600 K": [-505, -310, -132, -30], "900 K": [-560, -363, -176, -45]}, "conductivity_over_relaxation_time_1e18_per_ohm_m_s": {"300 K": [0.071, 0.71, 7.1, 66], "600 K": [0.071, 0.7, 7.0, 65], "900 K": [0.069, 0.69, 6.9, 64]}, "fermi_level_above_the_conduction_band_bottom_eV": {"300 K": [-0.07, 0.0, 0.1, 0.41], "600 K": [-0.2, -0.08, 0.07, 0.4], "900 K": [-0.35, -0.17, 0.03, 0.39]}, "conductivity_mass_in_electron_masses": {"300 K": [0.4, 0.4, 0.4, 0.43], "600 K": [0.4, 0.4, 0.4, 0.43], "900 K": [0.41, 0.41, 0.41, 0.44]}, "seebeck_mass_in_electron_masses": {"300 K": [0.81, 0.82, 0.83, 0.94], "600 K": [0.83, 0.84, 0.85, 0.94], "900 K": [0.86, 0.86, 0.87, 0.93]}, "highest_power_factor_over_relaxation_time_1e10_W_per_m_K2_s": {"300 K": 8.1, "600 K": 24, "900 K": 45}, "doping_at_that_power_factor_per_cm3": {"300 K": 7e+19, "600 K": 3e+20, "900 K": 4e+20}, "seebeck_coefficient_at_that_power_factor_microvolt_per_K": {"300 K": -131, "600 K": -115, "900 K": -123}, "gap_of_these_bands_eV": 2.73}, "ground_state": {"method": "r²SCAN", "program": "dft", "energy_above_hull_meV_per_atom": 0, "magnetic_order": "none"}, "notes_on_the_results": {"notes": ["The bands are r²SCAN's, corrected by a fit to HSE06's own levels at 33 k-points. Near the edges the fit misses a point that is left out of it by about 1 meV, on average.", "The bands have a gap of 2.73 eV, against a gap of 2.19 eV in r²SCAN with spin–orbit coupling.", "Within 0.3 eV of their bottom, the conduction bands have minima at Γ (one valley, shared by 3 bands) and at Γ (one valley, 0.18 eV higher).", "The remaining notes are on the crystal's structure and ground state.", "Only estimates put some other structures of this formula higher, so one may still be lower. They rest partly on a stored DFT result in the DFT code's r²SCAN+rVV10, shifted by a fit to the scale of the DFT code's r²SCAN, and partly on a structure that a learned potential relaxed, and DFT didn't."], "on_the_method": {"known_error": "In our only tests with gaps over 1 eV in r²SCAN, on three oxides and TiCoSb, whose gaps reach 2.2 eV, it fell short of all 14 measured coefficients, typically by a third."}}, "run_times": {"this_property": ["r²SCAN+SOC single point with band energies, 3 runs (14 atoms, 3×3×3 k-mesh): from 9 s (bands at 10 k-points) to 28 s (bands at 57 k-points) on 16 vCPUs (AMD EPYC), summing to 61 s.", "r²SCAN+SOC single point with band energies (14 atoms, 3×3×3 k-mesh, bands at 3 k-points): 19 s on 4 vCPUs (AMD EPYC).", "Gaussian-process model of a hybrid's correction to the bands, 3 runs: 1 s each on 4 vCPUs (Intel Xeon), summing to 3 s.", "HSE06+SOC single point with band energies, 2 runs (14 atoms, 16 k-points, light settings): 2.5 min (bands at 12 k-points) and 4.3 min (bands at 18 k-points) on 16 vCPUs (AMD EPYC).", "BoltzTraP2, band interpolation and Boltzmann transport (14 atoms, 15 bands, 100 irreducible k-points): 4 s on 4 vCPUs (Intel Xeon).", "BoltzTraP2, band interpolation and search for valleys (14 atoms, 15 bands, 100 irreducible k-points): 2 s on 4 vCPUs (Intel Xeon).", "Together these used 2.1 vCPU-hours."]}}